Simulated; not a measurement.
{"formula": "Ca6PN2Br3", "space_group": "C2/m", "property": "refractive index and optical absorption", "method": {"name": "r²SCAN by independent particles, moved to HSE06's gap, without excitons, local fields, phonons or spin–orbit coupling", "program": "dft", "known_error": "In our tests on 54 crystals with direct gaps over 1.2 eV, it missed the refractive index measured below the gap by 3% on average, while Abbe numbers were about a quarter too high, and absorption near the edge was often only half the measured."}, "notes": ["The onsets share the error of HSE06's gap. In our tests on 150 semiconductors to which it gave 1 to 4 eV, HSE06 missed the measured gap by 0.3 eV on average, and was up to about 1 eV too narrow in ionic ones.", "Coordinates of k are in the reciprocal axes of the conventional cell.", "The remaining notes are on the crystal's structure and ground state.", "The gap in r²SCAN is typically 20 to 30% too narrow, by our tests."], "structure": {"cell": {"a": 6.699, "b": 11.599, "c": 7.307, "beta": 107.82}, "sites": [["Ca", "4i", 0.3044, 0, 0.8164], ["Ca", "8j", 0.2443, 0.1829, 0.1841], ["P", "2a", 0, 0, 0], ["N", "4g", 0, 0.3334, 0], ["Br", "2d", 0, 0.5, 0.5], ["Br", "4h", 0, 0.164, 0.5]], "relaxed_in": "r²SCAN", "starting_structure": "a calculated one from the Alexandria database"}, "values": {"refractive_index_at_long_wavelengths": 2.17, "electronic_permittivity": 4.73, "refractive_index_at_589_nm": 2.3, "refractive_index_at_589_nm_by_polarisation": {"perpendicular to the ab plane": 2.28, "along b": 2.31, "along a": 2.31}, "birefringence_at_long_wavelengths": 0.004, "birefringence_at_589_nm": 0.024, "abbe_number": 11, "onset_of_direct_absorption_at_1_per_μm_eV": 3.18, "onset_above_band_gap_eV": 0.16, "onset_of_direct_absorption_at_10_per_μm_eV": 3.43, "direct_absorption_at_589_nm_per_μm": 0, "efficiency_of_an_ideal_solar_cell_0.5_μm_thick_by_direct_absorption_percent": 3.1}, "ground_state": {"method": "r²SCAN", "program": "dft", "energy_above_hull_meV_per_atom": 31, "magnetic_order": "none"}, "notes_on_the_results": {"notes": ["Every transition is moved up by 0.60 eV, which makes the least direct gap 3.02 eV, as in HSE06. That is also its band gap.", "The transition across r²SCAN's least direct gap, at the zone-boundary point k = (0, 1, 0), is weak: its Kane energy 2|p|²/m is 0.03 eV, as a mean over polarisations. The first transition at that point whose mean Kane energy is 1 eV or more lies 0.21 eV higher.", "The polarisations' onsets lie close together: their spread, from where one reaches 1 per μm to where all do, is 0.06 eV.", "Up to 10 eV, the mean ε₂, smoothed by 0.1 eV, has peaks of 5.9 at 5.1 eV, 5.2 at 8.1 eV and 5.3 at 8.9 eV.", "Sunlight (AM1.5G) offers 1.8 mA/cm² above the band gap of 3.02 eV, of which a film 500 nm thick on a mirror, with no reflection at its front, absorbs 1.3. With only the radiative loss of a perfect absorber with that gap, a film's efficiency would be 3.1%."]}, "run_times": {"this_property": ["HSE06 single point with band energies (12 atoms, 36 k-points, bands at 4 k-points): 18 s on 16 vCPUs (Intel Xeon).", "r²SCAN single point with independent-particle optics (12 atoms, 63 k-points, 129 bands, k·p interpolation between the k-points): 2.4 min on 4 vCPUs (Intel Xeon).", "r²SCAN single point with independent-particle optics (12 atoms, 63 k-points, 1 k-point for the optics, 51 empty bands): 43 s on 4 vCPUs (Intel Xeon).", "Together these used 17 vCPU-minutes."]}}